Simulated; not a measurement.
{"formula": "Sc2BiSe", "space_group": "R3m", "property": "orbital make-up of the electronic states", "method": {"name": "r²SCAN, with Löwdin's projections of the states", "program": "our DFT code", "known_error": "In our tests on 61 crystals, our DFT code and VASP agreed within 0.05 eV on a centre and 1 point on a share nine times in ten, but another choice of orbitals often changes a share by 10 to 60% of itself, and typically moves a centre by 0.1 eV, or by 0.3 for an early metal's d and 0.7 for a metal's p."}, "notes": ["Our DFT code projects the states on free atoms' orbitals, made orthogonal by Löwdin's method, and our own script averages over energy, so counts and shares are approximate.", "A shell's centre is the mean energy of the middle 80% of its filled states, over all its element's atoms, and its marks are the means around their 10% and 90% points. Its count includes its share of the bonds, so a formally empty shell has one too.", "Energies are from the Fermi level, and states are counted down to −17 eV. A shell may have gaps between its marks, so its centre is a mean and needn't be a level. Weight in a distant band can pull a mark far out, and the centre too.", "Densities of states are of both spins, and are converged to about 5%, except beside narrow peaks and in dips. Those at the Fermi level are averaged over about 0.1 eV, so beside a steep edge they take in its tail.", "The rest of the states lies in shells that aren't named, such as most elements' outer s, or in no orbital, as between the atoms. Most metals' empty p shells aren't projected on, so their neighbours' counts and shares take in part of that weight.", "The d shell of Sc is wide enough to take in part of the neighbours' states, so its weight in the filled states and at the Fermi level can be too high.", "These states are calculated without spin–orbit coupling, which would split Bi 6p and Se 4p."], "values": {"filled_shells": {"Sc 3d": {"electrons_per_atom": 1.9, "centre_eV": -2.28, "lower_mark_eV": -7.3, "upper_mark_eV": -0.2}, "Bi 6s": {"electrons_per_atom": 1.7, "centre_eV": -10.97, "lower_mark_eV": -11.6, "upper_mark_eV": -9.6}, "Bi 6p": {"electrons_per_atom": 3.9, "centre_eV": -2.4, "lower_mark_eV": -4.5, "upper_mark_eV": -0.9}, "Se 4p": {"electrons_per_atom": 4.7, "centre_eV": -4.94, "lower_mark_eV": -6.0, "upper_mark_eV": -3.5}}, "states_at_the_fermi_level_per_eV_per_atom": 0.59, "mean_states_per_eV_per_atom_in_ranges_from_the_fermi_level": {"−1.5 to 0 eV": 0.45, "−0.3 to 0 eV": 0.65, "0 to 0.3 eV": 0.61, "0 to 1.5 eV": 0.75}, "shares_at_the_fermi_level_percent": {"Sc 3d": 84, "Bi 6p": 4, "Se 4p": 2, "the rest": 9}, "states_at_the_fermi_level_per_eV_per_atom_of_its_element": {"Sc 3d": 1.0, "Bi 6s": 0.005, "Bi 6p": 0.11, "Se 4p": 0.038}}, "structure": {"cell": {"a": 3.962, "c": 20.939}, "sites": [["Sc", "3a", 0, 0, 0], ["Sc", "3a", 0, 0, 0.1839], ["Bi", "3a", 0, 0, 0.4247], ["Se", "3a", 0, 0, 0.5952]], "relaxed_in": "r²SCAN", "starting_structure": "a calculated one from the Alexandria database"}, "ground_state": {"method": "r²SCAN", "program": "our DFT code", "energy_above_hull_meV_per_atom": 104, "magnetic_order": "none"}, "notes_on_the_results": {"notes": ["Within 1.5 eV of the Fermi level the density of states, per eV and atom and averaged over about 0.1 eV, is highest (1.41) at +1.15 eV. Within 1.5 eV of the Fermi level it is lowest (0.085) at +0.60 eV."]}, "run_times": {"this_property": ["Our DFT code, r²SCAN single point with density of states (4 atoms, 11×11×11 k-mesh, 19×19×19 k-mesh for the density of states): 20 s on 16 vCPUs (AMD EPYC)."]}}